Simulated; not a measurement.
{"property": "core-level binding energies and their shifts (XPS)", "molecule": "ClF3", "molecule_name": "chlorine trifluoride", "structure_from": "One conformer of a single free molecule, which r²SCAN+rVV10 in our DFT code relaxed from the learned potential OrbMol's. Some such vapours are largely dimers, and some of these compounds may never have been made.", "series": ["Core levels of fluorinating gases, as free molecules, changing the gas", "Core levels of the compounds MF3, as free molecules, changing the central atom M"], "definition": "A binding energy is the energy that takes one electron out of that atom's core shell, with the other electrons relaxed and the nuclei held, as in the main line of an X-ray photoelectron spectrum (XPS). It counts from the vacuum level. A shift is this line less the other, so that a positive one is a higher binding energy. Its initial-state part is the change in the depth of the shell's Kohn–Sham level without a hole, and its final-state part is the rest, which is negative where the hole is better screened. Satellites, multiplets and vibrations are left out.", "method": "Plane-wave PAW DFT in VASP 6.6.1, in r²SCAN, HSE06, RPBE and PBEsol, all on that one structure, with a cutoff of 450 eV, real-space projectors, Gaussian smearing of 0.05 eV and a cube 14 Å wide, with the Coulomb kernel cut off. The PAW files are Cl_GW and F. Each energy is the difference of two self-consistent total energies, with and without the hole (ΔSCF). The hole is spherical and has no spin, and the rest of the core is frozen. The runs have no spin. The electron leaves the molecule. With a hole the bands' fillings are held, with few or no empty bands, so VASP's warnings of too few bands and of their order are expected. The energy is minimised until a step gains under 3 meV, or for at most 40 steps (twice, if those still gain over 30), in PBEsol from the ground state's orbitals, and then in each other functional from the last one's. That aims at the state which grows out of the ground state, though where the hole pulls an empty level down, electrons can drift into it. Charges are Bader's, from critic2, and count the hole's own. They're only a rough guide to a shift, since a hole makes its atom's basin swell, and the border between two atoms of one element moves easily.", "scale": "The calculation gives only differences, so each functional is made to match one measured line of each element, which no shift depends on: Cl 2p3/2 at 207.39 eV in HCl gas (as given by Beach, 1985); F 1s at 694.31 eV in HF gas (as given by Beach, 1985).", "known_errors": "Our lab check was on free molecules. r²SCAN missed 90 measured shifts between two gases or two atoms of one by 0.14 eV on average, or 7% of their mean size (HSE06 by 0.16 eV, RPBE by 0.21 eV and PBEsol by 0.17 eV), and by 0.8 at most, and had the right sign in 86 of the 86 of 0.2 eV or more. That met our own marks. On the molecules by which we chose the PAW files, r²SCAN's shifts differed on average from those of all-electron PySCF, whose whole core relaxes, by 0.09 eV for Cl (3%; 7 molecules; 0.03 eV in the final-state part alone) and 0.03 eV for F (3%; 8 molecules; 0.01 eV in the final-state part alone). A line also depends on its structure: bonds 0.02 Å shorter moved one molecule's Hf 4f by 0.22 eV.", "second_code": "PySCF repeated the shifts on the same structures, also with a spherical hole that has no spin, but always in the line's own shell, and with the whole core relaxed. Its r²SCAN has all electrons, scalar relativity (X2C), and Dyall's triple-zeta basis, with its core functions on the hole's atom. That missed 84 of our check's measured shifts by 0.14 eV on average, or 7%, where VASP's r²SCAN missed them by 0.13. Its CCSD(T) correlates the valence of a Hartree–Fock state, in which our own script holds the hole as a fixed potential. It has no relativity, and def2-TZVP, which is uncontracted on the hole's atom. That missed 59 of our check's measured shifts by 0.07 eV on average, or 3%, where VASP's r²SCAN missed them by 0.10.", "lines": [{"line": "Cl 2p3/2", "atom": "Cl1", "which_is": "Cl bonded to 3 F", "atoms_like_it_with_itself": 1, "bond_lengths_ang": {"F": [1.61, 1.71, 1.71]}, "binding_energy_eV": {"r²SCAN": 212.79, "HSE06": 213.12, "RPBE": 212.49, "PBEsol": 212.58}, "shifts": [{"from": "free HCl's Cl bonded to H", "eV": {"r²SCAN": 5.4, "HSE06": 5.73, "RPBE": 5.1, "PBEsol": 5.19}, "initial-state_part_in_r²SCAN_eV": 5.84, "final-state_part_in_r²SCAN_eV": -0.44}], "that_shift_in_PySCF": {"eV": {"r²SCAN": 5.2, "CCSD(T)": 5.47}}, "in_r²SCAN": {"bader_charge_without_and_with_the_hole_e": [1.32, 1.4]}}, {"line": "F 1s", "atom": "F2", "which_is": "F bonded to Cl", "atoms_like_it_with_itself": 2, "bond_lengths_ang": {"Cl": [1.71]}, "binding_energy_eV": {"r²SCAN": 692.35, "HSE06": 692.23, "RPBE": 692.25, "PBEsol": 692.44}, "shifts": [{"from": "free HF's F bonded to H", "eV": {"r²SCAN": -1.96, "HSE06": -2.08, "RPBE": -2.06, "PBEsol": -1.87}, "initial-state_part_in_r²SCAN_eV": 0.67, "final-state_part_in_r²SCAN_eV": -2.63}], "that_shift_in_PySCF": {"eV": {"r²SCAN": -2.0, "CCSD(T)": -2.19}}, "in_r²SCAN": {"bader_charge_without_and_with_the_hole_e": [-0.47, 0.11]}}, {"line": "F 1s", "atom": "F3", "which_is": "F bonded to Cl", "atoms_like_it_with_itself": 1, "bond_lengths_ang": {"Cl": [1.61]}, "binding_energy_eV": {"r²SCAN": 694.77, "HSE06": 694.87, "RPBE": 694.48, "PBEsol": 694.64}, "shifts": [{"from": "free HF's F bonded to H", "eV": {"r²SCAN": 0.46, "HSE06": 0.56, "RPBE": 0.17, "PBEsol": 0.33}, "initial-state_part_in_r²SCAN_eV": 2.77, "final-state_part_in_r²SCAN_eV": -2.31}], "that_shift_in_PySCF": {"eV": {"r²SCAN": 0.48, "CCSD(T)": 0.6}}, "in_r²SCAN": {"bader_charge_without_and_with_the_hole_e": [-0.37, 0.15]}}], "agreement_of_the_functionals": {"shifts_whose_sign_they_agree_on": 3, "shifts_whose_sign_they_disagree_on": 0, "their_mean_span": "0.41 eV, or 16% of the shifts' mean size"}, "structure": {"about": "In Å. The atoms with lines are numbered.", "atoms": ["Cl1 0.00 0.00 0.00", "F2 -0.51 -1.05 -1.26", "F3 -1.54 0.45 0.16", "F 0.38 1.08 1.27"]}, "run_times": ["a molecule's ground state and core hole in PySCF, in r²SCAN, 3 runs (4 atoms): 36 to 38 s each on 16 vCPUs (AMD EPYC, Intel Xeon).", "a molecule's ground state and core hole in PySCF, in CCSD(T), 3 runs (4 atoms): 97 to 187 s each on 16 vCPUs (AMD EPYC, Intel Xeon)."]}